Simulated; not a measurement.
{"formula": "Fe5Ni", "space_group": "Cmmm", "property": "orbital make-up of the electronic states", "method": {"name": "r²SCAN, with Löwdin's projections of the states", "program": "our DFT code", "known_error": "In our tests on 61 crystals, our DFT code and VASP agreed within 0.05 eV on a centre and 1 point on a share nine times in ten, but another choice of orbitals often changes a share by 10 to 60% of itself, and typically moves a centre by 0.1 eV, or by 0.3 for an early metal's d and 0.7 for a metal's p."}, "notes": ["Our DFT code projects the states on free atoms' orbitals, made orthogonal by Löwdin's method, and our own script averages over energy, so counts and shares are approximate.", "A shell's centre is the mean energy of the middle 80% of its filled states, over all its element's atoms, and its marks are the means around their 10% and 90% points. Its count includes its share of the bonds, so a formally empty shell has one too.", "Energies are from the Fermi level, and states are counted down to −12 eV. A shell may have gaps between its marks, so its centre is a mean and needn't be a level. Weight in a distant band can pull a mark far out, and the centre too.", "Densities of states are of both spins, and are converged to about 5%, except beside narrow peaks and in dips. Those at the Fermi level are averaged over about 0.1 eV, so beside a steep edge they take in its tail.", "The rest of the states lies in shells that aren't named, such as most elements' outer s, or in no orbital, as between the atoms. Most metals' empty p shells aren't projected on, so their neighbours' counts and shares take in part of that weight.", "The remaining notes are on the crystal's structure and ground state.", "r²SCAN puts the magnetic metals Cr, Fe and Co too low in energy beside many of their compounds, so one that has been made can seem unstable, most of all where that element is among its competing phases.", "r²SCAN can give a metal moments that are too large, or that the real one lacks, and can choose the wrong order."], "values": {"filled_shells": {"Fe 3d": {"electrons_per_atom": 6.7, "centre_eV": -2.7, "lower_mark_eV": -4.8, "upper_mark_eV": -0.9}, "Ni 3d": {"electrons_per_atom": 8.7, "centre_eV": -3.03, "lower_mark_eV": -4.8, "upper_mark_eV": -1.7}}, "states_at_the_fermi_level_per_eV_per_atom": 0.52, "mean_states_per_eV_per_atom_in_ranges_from_the_fermi_level": {"−1.5 to 0 eV": 1.0, "−0.3 to 0 eV": 0.47, "0 to 0.3 eV": 0.72, "0 to 1.5 eV": 0.72}, "shares_at_the_fermi_level_percent": {"Fe 3d": 62, "Ni 3d": 19, "the rest": 19}, "states_at_the_fermi_level_per_eV_per_atom_of_its_element": {"Fe 3d": 0.39, "Ni 3d": 0.6}}, "structure": {"cell": {"a": 2.873, "b": 12.098, "c": 4.013}, "sites": [["Fe", "2a", 0, 0, 0], ["Fe", "4i", 0, 0.3334, 0], ["Fe", "4j", 0, 0.1662, 0.5], ["Ni", "2c", 0.5, 0, 0.5]], "relaxed_in": "r²SCAN", "starting_structure": "a calculated one from the Alexandria database"}, "ground_state": {"method": "r²SCAN", "program": "our DFT code", "energy_above_hull_meV_per_atom": 8, "magnetic_order": "ferromagnetic"}, "notes_on_the_results": {"notes": ["Within 1.5 eV of the Fermi level the density of states, per eV and atom and averaged over about 0.1 eV, is highest (1.52) at −1.35 eV. Within 1.5 eV of the Fermi level it is lowest (0.47) at −0.25 eV."]}, "run_times": {"this_property": ["Our DFT code, r²SCAN single point with density of states (6 atoms, 1,521 k-points, 8,464-point k-mesh for the density of states, spin-polarised): 61 s on 16 vCPUs (AMD EPYC)."]}}